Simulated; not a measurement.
{"formula": "Na3Mg2IrO6", "space_group": "C2/m", "property": "altermagnetism and spin splitting", "method": {"name": "r²SCAN", "program": "dft", "known_error": "Its classing of a given order agreed with a second analysis for all 137 antiferromagnets in our tests, so it is as sure as the calculated order and structure."}, "notes": ["The values leave out spin–orbit coupling.", "The remaining notes are on the crystal's structure and ground state.", "The ground state's two gaps alone don't show whether spin–orbit coupling has inverted the bands.", "With spin–orbit coupling a gap in r²SCAN is usually too narrow, unless the bands are inverted, so it needn't be nearer the real one than the gap without.", "The magnetic orders were compared without spin–orbit coupling, which is strong on Ir, and can change which is lowest.", "r²SCAN can choose the wrong magnetic order, or give one to a crystal that really has none."], "caution": "The crystal's structure or ground state is in some doubt; see the notes after the results.", "values": {"is_altermagnet": false, "largest_spin_moment_within_a_sphere_μB": 0.87}, "structure": {"cell": {"a": 5.253, "b": 9.212, "c": 5.588, "beta": 108.35}, "sites": [["Na", "2a", 0, 0, 0], ["Na", "4g", 0, 0.3291, 0], ["Mg", "4h", 0, 0.1694, 0.5], ["Ir", "2d", 0, 0.5, 0.5], ["O", "4i", 0.2546, 0, 0.6995], ["O", "8j", 0.2281, 0.3393, 0.7052]], "relaxed_in": "r²SCAN", "starting_structure": "a calculated one from the Open Quantum Materials Database"}, "ground_state": {"method": "r²SCAN", "program": "dft", "energy_above_hull_meV_per_atom": 1, "magnetic_order": "antiferromagnetic"}, "notes_on_the_results": {"notes": ["In the calculated order, spins are parallel out to 5.30 Å, and opposed in all of the Ir–Ir pairs at 5.59 Å and in all at 6.35 Å. The real crystal's pattern can be another.", "It isn't an altermagnet, since a translation takes one spin's atoms to the other's, which makes the two spins' bands the same at every k-point. None of the orders that were searched is one.", "The remaining notes are on the crystal's structure and ground state.", "Without a U, the gap in r²SCAN of a compound with moments on an open d shell can be several times too narrow.", "By the formula's charges, its Ir has four 5d electrons, and in an octahedron spin–orbit coupling usually leaves such an ion with no moment (J = 0). So the real crystal may well have no moments on Ir, and no order of them. In our tests K₂OsBr₆ and Ba₂YIrO₆ kept their moments even with the coupling, though both are really non-magnetic (Warzanowski et al., doi:10.1103/PhysRevB.108.125120, 2023; and Hammerath et al., arXiv:1707.06027, 2017)."]}}